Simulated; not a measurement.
{"formula": "Ca2AgMnCl8", "space_group": "P2/m", "property": "band gap", "method": {"name": "HSE06, without phonons or spin–orbit coupling", "program": "dft", "known_error": "In our tests HSE06 and r²SCAN disagreed on which magnets are half-metals, as on Co₂MnSi and Co₂FeSi, and we have no test of one spin's gap against measurement."}, "notes": ["HSE06 exaggerates a metal's splitting of the spins, and can make a half-metal of one that really has no such gap, or no moments.", "The calculation keeps the crystal's symmetry, so it could miss a gap that needs orbitals or charges to order, or atoms to pair.", "The remaining notes are on the crystal's structure and ground state.", "r²SCAN+U+rVV10 can choose the wrong magnetic order, or give one to a crystal that really has none."], "caution": "The crystal's structure or ground state is in some doubt; see the notes after the results.", "structure": {"cell": {"a": 5.981, "b": 7.994, "c": 6.238, "beta": 89.25}, "sites": [["Ag", "1a", 0, 0, 0], ["Ca", "2l", 0.5, 0.2534, 0.5], ["Mn", "1b", 0, 0.5, 0], ["Cl", "2m", 0.2548, 0, 0.671], ["Cl", "2n", 0.2474, 0.5, 0.6683], ["Cl", "4o", 0.2254, 0.2654, 0.1521]], "relaxed_in": "r²SCAN+U+rVV10 (U = 1.7 eV on Mn)", "starting_structure": "a calculated one from the Alexandria database"}, "values": {"band_gap_eV": 0.0, "gap_of_one_spin_eV": 5.47, "sizes_of_the_largest_moments_within_atomic_spheres_μB": {"Mn": 4.46, "Ag": 0.42, "Cl": 0.13}}, "ground_state": {"method": "r²SCAN+U+rVV10", "program": "dft", "energy_above_hull_meV_per_atom": 52, "band_gap_eV": 0.0, "magnetic_order": "ferrimagnetic"}, "notes_on_the_results": {"notes": ["The bands touch, cross or nearly do, so any gap is under 0.05 eV.", "The band edges aren't followed once the gap has closed, so how far the bands overlap or have crossed is unknown.", "It is a half-metal in HSE06: the minority spin has a gap of 5.47 eV, with the Fermi level about 0.7 eV above the gap's lower edge.", "In r²SCAN+U+rVV10 it is a half-metal too.", "The remaining notes are on the crystal's structure and ground state.", "The ground state's Fermi level lies about 0.2 eV below a gap of about 3.8 eV, with 1 hole between them for every 12 atoms.", "The crystal comes out as a metal with its U, which suits insulators: a U favours moments, and an order of charges or orbitals that would open a gap can be missed."]}, "run_times": {"this_property": ["HSE06 single point with band energies (12 atoms, 60 k-points, bands at 11 k-points, spin-polarised): 77 s on 16 vCPUs (Intel Xeon).", "HSE06 single point with band energies (12 atoms, 60 k-points, bands at 11 k-points, spin-polarised): 43 s on 32 vCPUs (Intel Xeon).", "PBEsol+U single point, 2 runs (12 atoms, 8 k-points, spin-polarised): 7 to 8 s each on 4 vCPUs (Intel Xeon).", "PBEsol+U search for the lowest filling of the orbitals (12 atoms, 8 k-points, spin-polarised, light settings): 12 s on 4 vCPUs (Intel Xeon).", "Together these used 45 vCPU-minutes."]}}